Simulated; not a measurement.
{"formula": "Fe(BC4N4)2·2H2O", "space_group": "I-42d", "property": "electric field gradients and quadrupole couplings", "method": {"name": "r²SCAN+rVV10", "program": "dft", "known_error": "In our tests on 74 crystals, none a known magnet or with a U, 83 quadrupole couplings lay typically 10% from the measured ones, but small ones can be far off, and in four salts with nearly degenerate d orbitals Fe's Mössbauer splittings were mostly 1.6 to 3 times too large."}, "notes": ["The gradients are for atoms at rest. Vzz is the tensor's principal value of largest size. A coupling is the size of eQVzz/h, for the isotope's tabulated quadrupole moment Q (Stone, IAEA, INDC(NDS)-0833, 2021). A site's number counts its element's sites in the structure's order.", "The gradients are those of the magnetic state, whose order, uneven filling of the orbitals or slight distortion can give a site a gradient or an asymmetry that the structure's symmetry forbids. Where it makes a site's atoms differ, the largest is given. An NQR line leaves out the hyperfine field of that order, which would split it.", "Our tests had no ²H, and no ¹⁴N in a molecule. Where water or a CH₃, NH₃ or NH₄ group turns, a measured coupling is an average, and can be far smaller.", "The remaining notes are on the crystal's structure and ground state.", "Without a U, the gap in r²SCAN+rVV10 of a compound with moments on an open d shell can be several times too narrow.", "r²SCAN+rVV10 can choose the wrong magnetic order, or give one to a crystal that really has none."], "caution": "The crystal's structure or ground state is in some doubt; see the notes after the results.", "structure": {"cell": {"a": 12.153, "c": 9.114}, "sites": [["Fe", "4a", 0, 0, 0], ["B", "8d", 0.2874, 0.25, 0.125], ["C", "16e", 0.1395, 0.1971, 0.5], ["C", "16e", 0.158, 0.7088, 0.3098], ["O", "8c", 0, 0, 0.2244], ["N", "16e", 0.0895, 0.1557, 0.4081], ["N", "16e", 0.0954, 0.6451, 0.2679], ["H", "16e", 0.0317, 0.0575, 0.2872]], "relaxed_in": "r²SCAN+rVV10", "starting_structure": "a calculated one from the Open Quantum Materials Database"}, "values": {"sites": {"Fe": {"Vzz_1e21_V_per_m2": 15.5, "asymmetry": 0.0}, "B": {"Vzz_1e21_V_per_m2": 0.114, "asymmetry": 0.66, "Vzz_axis": "at 37° to its shortest bond (to C)", "isotope": "11B", "quadrupole_coupling_size_MHz": 0.112, "highest_NQR_line_MHz": 0.06}, "C1": {"Vzz_1e21_V_per_m2": -4.68, "asymmetry": 0.02}, "C2": {"Vzz_1e21_V_per_m2": -4.66, "asymmetry": 0.17}, "O": {"Vzz_1e21_V_per_m2": -13.7, "asymmetry": 0.6, "isotope": "17O", "quadrupole_coupling_size_MHz": 8.51, "highest_NQR_line_MHz": 2.4}, "N1": {"Vzz_1e21_V_per_m2": -8.31, "asymmetry": 0.03, "isotope": "14N", "quadrupole_coupling_size_MHz": 4.11, "highest_NQR_line_MHz": 3.11}, "N2": {"Vzz_1e21_V_per_m2": -7.06, "asymmetry": 0.02, "isotope": "14N", "quadrupole_coupling_size_MHz": 3.49, "highest_NQR_line_MHz": 2.63}, "H": {"Vzz_1e21_V_per_m2": 3.29, "asymmetry": 0.15, "isotope": "2H", "quadrupole_coupling_size_MHz": 0.227, "highest_NQR_line_MHz": 0.179}}}, "ground_state": {"method": "r²SCAN+rVV10", "program": "dft", "energy_above_hull_meV_per_atom": 470, "magnetic_order": "ferromagnetic", "kind_of_order_is_decided_in_this_method": false}, "notes_on_the_results": {"notes": ["By Löwdin's projections, B's p orbital along the axis of Vzz holds 0.79 electrons, and the two across it 0.81 each on average. These counts move charge from anions to cations, so they compare only between sites with like neighbours, and to about 0.03 electron. In our tests an imbalance of under 0.2 electron followed the gradient poorly.", "The remaining notes are on the crystal's structure and ground state.", "The magnetic order is undecided, since the lowest states are too close to rank with confidence."]}, "run_times": {"this_property": ["r²SCAN+rVV10 single point with electric field gradients (50 atoms, 4×4×4 k-mesh, spin-polarised): 79 s on 16 vCPUs (AMD EPYC).", "r²SCAN+rVV10 single point (50 atoms, 4×4×4 k-mesh, spin-polarised): 76 s on 16 vCPUs (AMD EPYC).", "Together these used 41 vCPU-minutes."]}}